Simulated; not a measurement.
{"formula": "Y2Rh3PtSi4", "space_group": "P-4m2", "property": "Bader charges", "method": {"name": "r²SCAN, with Bader's analysis of the density", "program": "our DFT code", "known_error": "In our tests on over 100 crystals, our DFT code's and VASP's mean charges of an element differed by 0.01 e in the median, and by about 0.3 e at most, in perchlorates, where our DFT code's match a calculation with all the electrons."}, "notes": ["Sites are numbered by element in the order of the structure's list, and are given only where an element's atoms differ by 0.05 e or more.", "A Bader charge is not an oxidation state: in a salt it's usually smaller, and in an alloy it also counts how the atoms share the space.", "Our own script averages the atoms' charges, and gives any maximum of the density on a bond between two like atoms of a non-metal or metalloid to those atoms.", "Electrons between the atoms, as in an electride, count as an atom's unless the density has a maximum there.", "The values leave out spin–orbit coupling."], "structure": {"cell": {"a": 4.075, "c": 9.943}, "sites": [["Y", "2g", 0, 0.5, 0.2583], ["Rh", "1a", 0, 0, 0], ["Rh", "2g", 0, 0.5, 0.6266], ["Pt", "1b", 0.5, 0.5, 0], ["Si", "1c", 0.5, 0.5, 0.5], ["Si", "1d", 0, 0, 0.5], ["Si", "2g", 0, 0.5, 0.8625]], "relaxed_in": "r²SCAN", "starting_structure": "a calculated one from the Alexandria database"}, "values": {"mean_charges_e": {"Y": 1.79, "Rh": -1.44, "Pt": -1.45, "Si": 0.55}, "charges_of_unlike_sites_e": {"Rh1": -0.81, "Rh2": -1.76}, "mean_basin_volumes_Å3": {"Y": 14.6, "Rh": 20.6, "Pt": 22.2, "Si": 13.0}}, "ground_state": {"method": "r²SCAN", "program": "our DFT code", "energy_above_hull_meV_per_atom": 72, "magnetic_order": "none"}, "run_times": {"this_property": ["Our DFT code, r²SCAN single point with Bader charges (10 atoms, 576 k-points): 54 s on 4 vCPUs (AMD EPYC)."]}}